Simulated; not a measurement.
{"formula": "Ga3O3(PO4)", "space_group": "R3m", "property": "point defect", "of": {"defect": "O vacancy", "site": ["O", "9b", 0.2265, 0.7735, 0.1965]}, "method": {"name": "r²SCAN supercell at one k-point, searched from several starting structures in PBEsol, corrected for its size, and set against HSE06's band edges", "program": "VASP 6.6.1, with our DFT code for the band edges and the permittivity, and pydefect 0.10.1 for the correction", "known_error": "Seven anion vacancies' levels were 0.6 eV from measured ones on average; formation energies were 0.5 eV off for Schottky and Frenkel pairs, nearly all in halides, and a like calculation of neutral oxygen vacancies was 0.8 eV off."}, "notes": ["The remaining notes are on the crystal's structure and ground state.", "The gap in r²SCAN is typically 20 to 30% too narrow, by our tests."], "caution": "Some of these results are doubtful; see the notes after them.", "structure": {"cell": {"a": 7.904, "c": 6.739}, "sites": [["Ga", "9b", 0.1299, 0.8701, 0], ["P", "3a", 0, 0, 0.5894], ["O", "3a", 0, 0, 0.8238], ["O", "9b", 0.207, 0.793, 0.772], ["O", "9b", 0.2265, 0.7735, 0.1965]], "relaxed_in": "r²SCAN", "starting_structure": "a measured one from the Crystallography Open Database"}, "values": {"host_band_gap_eV": 5.43, "stable_charges": [2, 0], "further_charges_may_be_stable": true, "transition_levels": [{"charges": "+2/0", "above_valence_band_eV": 3.12, "below_conduction_band_eV": 2.31}], "formation_energy_with_fermi_level_at_valence_band_top_eV": {"+2": -5.13, "0": 1.11}, "formation_energy_with_fermi_level_in_mid_gap_eV": 0.3, "growth_for_these_energies": {"favours_the_defect": "most", "chemical_potentials_from_elements_at_0_K_eV": {"O": -3.21}, "in_equilibrium_with": ["solid Ga₂O₃ from the Materials Project", "solid GaP from the Materials Project"]}, "opposite_growth": {"chemical_potentials_from_elements_at_0_K_eV": {"O": -1.1}, "in_equilibrium_with": ["O₂ gas at 1000 K and 1 bar"], "adds_to_formation_energy_eV": 2.11}}, "ground_state": {"method": "r²SCAN", "program": "our DFT code", "energy_above_hull_meV_per_atom": 0, "magnetic_order": "none"}, "notes_on_the_results": {"notes": ["Charges from +2 to 0 were calculated, in a supercell of 88 atoms whose images lie 10.2 Å apart. There, at one mean-value k-point, away from Γ, VASP relaxed seven defect structures with PBEsol, and then, with r²SCAN, the best at each charge that the defect held. A relaxation stops, often at its first step in the second functional, once it is predicted to gain under 4 meV more in the first or 8 meV in the second, and that gain is counted. One that runs out of steps may have up to 50 meV left. The size correction (after Kumagai and Oba) uses a static permittivity of 7.6 to 9.4 by axis. Of three sites it is on the one that is lowest at a charge of +2, by 0.62 and 2.08 eV in PBEsol. Its other charges were started only there, and on another site its levels may differ.", "Aligned by the mean electrostatic potential, HSE06's valence-band top lies 0.85 eV below r²SCAN's, and its conduction-band bottom 0.39 eV above r²SCAN's, whose gap is 4.20 eV with the supercell's settings. Unless it is said below, a deep level stays put while those edges move, so its depth changes by that edge's shift.", "The level (+2/0) takes more than one electron at once (negative U), and there the charge +1 lies 1.12 eV higher.", "At a charge of +2, one P atom nearby moves 1.0 Å away from the site, and then has 4 O at 1.49 to 1.64 Å. At a charge of 0, its nearest P (at first 1.52 Å away) moves about 0.25 Å inwards.", "No run was made at a negative charge, since the search stops where PBEsol shows no level of the defect's own for more electrons, so such a state isn't ruled out.", "With the Fermi level at the valence-band top, the formation energy is −0.90 eV at a charge of +1. By these runs that charge is never stable.", "O₂ is taken as no richer than at 1000 K and 1 bar, and all else is at 0 K. With the Fermi level less than 2.57 eV above the valence-band top its energy is below zero, so it would form until it had pushed the Fermi level back.", "Only the nearest neighbours are listed, so longer bonds may be left out. HSE06 often makes so wide a gap too narrow, by a few tenths of an eV or, in the widest, by over 2 eV, so levels may lie further from one edge or both than is given, and one just inside the true gap may be missed. The edges' error also passes into the formation energies of charged states, and of those with a shallow or localised carrier."]}, "run_times": {"this_property": ["Our DFT code, r²SCAN single point (11 atoms, 100 k-points): 9 s on 4 vCPUs (AMD EPYC).", "Our DFT code, HSE06 single point with band energies (11 atoms, 54 k-points, bands at 3 k-points): 27 s on 16 vCPUs (AMD EPYC).", "Our DFT code, r²SCAN single point with band energies (11 atoms, 160 k-points, bands at 4 k-points): 14 s on 4 vCPUs (AMD EPYC).", "Our DFT code, r²SCAN DFPT Γ-point phonons, permittivity and Born charges with their ground state (11 atoms, 100 k-points, further k-points of its own for the field's response): 19 s on 16 vCPUs (AMD EPYC).", "pydefect, finite-size charge corrections, 8 runs: 2 s each on 4 vCPUs (Intel Xeon), summing to 16 s.", "Its runs, timed or not, include those on the perfect crystal, and any on an element, but not those behind its hull of competing phases."]}}